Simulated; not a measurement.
{"formula": "Al2Ge2O7", "space_group": "C2/c", "property": "core-level binding energy in X-ray photoemission", "of": {"line": "O 1s"}, "method": {"name": "HSE06 without the valence electrons' spin–orbit coupling, with a core electron taken out of one atom in a supercell of 88 atoms, and the valence electrons relaxed (ΔSCF)", "program": "dft", "known_error": "In our tests without moments, this calculation in HSE06 missed 25 measured lines of B to Ti by 0.45 eV on average, mostly on the low side."}, "notes": ["The hole leaves the supercell charged. The DFT code adds 0.69 eV for its periodic images, with the electrons' permittivity of 2.9 to 3.0 that it gives in r²SCAN.", "Counted from the valence band's top, an energy tells as much of that top as of the atom's charge, and a spectrum that is counted from the Fermi level would lie higher.", "The sites of O are numbered as the structure lists them, and a value without a site is the mean over its atoms.", "The energies are the calculation's own, with no measured line to set their scale. In the supercell, the DFT code's search for a lower state of the electrons was off. Satellites, vibrations and surfaces are left out.", "The remaining notes are on the crystal's structure and ground state.", "The gap in r²SCAN is typically 20 to 30% too narrow, by our tests."], "structure": {"cell": {"a": 7.159, "b": 7.742, "c": 9.716, "beta": 110.5}, "sites": [["Al", "8f", 0.1706, 0.0769, 0.4788], ["Ge", "8f", 0.2406, 0.2518, 0.7945], ["O", "4e", 0, 0.6657, 0.25], ["O", "8f", 0.1008, 0.0831, 0.1026], ["O", "8f", 0.2111, 0.2723, 0.3714], ["O", "8f", 0.2135, 0.4314, 0.1016]], "relaxed_in": "r²SCAN", "starting_structure": "a measured one from the Crystallography Open Database"}, "values": {"binding_energy_from_the_valence_band_top_eV": 527.49, "binding_energy_from_the_valence_band_top_by_site_eV": {"O1": 527.45, "O2": 527.8, "O3": 527.83, "O4": 526.84}, "counted_from": "the valence band's top"}, "ground_state": {"method": "r²SCAN", "program": "dft", "energy_above_hull_meV_per_atom": 28, "magnetic_order": "none"}, "notes_on_the_results": {"notes": ["The same calculation in plain r²SCAN gives a mean of 529.02 eV. Part of that difference is the core's own, and alike in all of the element's crystals."]}, "run_times": {"this_property": ["HSE06 single point (22 atoms, 36 k-points): 28 s on 16 vCPUs (Intel Xeon).", "r²SCAN DFPT permittivity and Born charges with their ground state (22 atoms, 45 k-points, 45-point k-mesh for the density and further k-points of its own for the field's response): 11 s on 16 vCPUs (AMD EPYC).", "pydefect, image-charge correction: 1 s on 4 vCPUs (AMD EPYC).", "HSE06 ΔSCF core-level binding energy from a ground state and a spin-polarised core-hole run, 4 runs (88 atoms, 9 k-points): 26 to 51 min each on 32 vCPUs (AMD EPYC), summing to 2.8 h.", "r²SCAN single point (22 atoms, 36 k-points): 10 s on 4 vCPUs (Intel Xeon).", "r²SCAN ΔSCF core-level binding energy from a ground state and a spin-polarised core-hole run, 4 runs (88 atoms, 9 k-points): 66 s to 2.6 min each on 16 vCPUs, summing to 7.0 min.", "Together these used 93 vCPU-hours."]}}